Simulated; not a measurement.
{"film": "amorphous In–Ga–Zn oxide (In:Ga:Zn = 2:1:2)", "defect": "one added H", "series": "Added H atoms in amorphous In–Ga–Zn oxide (In:Ga:Zn = 2:1:2), from site to site", "method": "Plane-wave PAW DFT in our DFT code, at the one k-point (¼, ¼, ¼) and at the film's own fixed lattice. r²SCAN found the structures, with the middle of a smooth cutoff at 330 eV in the searches and then at 540 eV. HSE06, DD-PBE0 and HISS are single points at those structures, at 510 eV. DD-PBE0 has 1/ε∞ = 0.265 of exact exchange, by the film's calculated ε∞, and HISS is a double range-separated hybrid. An even number of electrons was relaxed without spin, and then tested for a lower magnetic state in r²SCAN, but in the hybrids only at saddles with a narrow gap. \"HSE06, relaxed\" is no single point, but has each structure converged again in HSE06. At each charge DFT relaxed starting structures about the site, and for a full shell that stayed there a learned potential proposed more. The lowest form at the site was taken, which needn't be the lowest in the cell. Where hops were searched, it then settled, step by step, into any lower minimum that it reaches with its electrons kept, either over less than 0.2 eV or, if that minimum is no hop away, by a way no higher than its lowest hop. Values are for the settled form unless they say otherwise. H was searched throughout one sphere, of radius 3.5 Å about an O, so its forms lie at different places. At +1 it's a hydroxyl. At −1 it was searched as H⁻ on metal, and separately as a hydroxyl beside two electrons that metals trap within 4.2 Å of the H, and a level takes the lower of those in each method unless it says otherwise. That second search mostly began by drawing two metals together as the O between them made way. It had no learned potential, hops or settling, so how fast its form arises is unknown, and charge 0 wasn't started from it. A formation energy has the Fermi level at the conduction edge, counts O from ½O₂ and H from ½H₂ at rest, and has Kumagai and Oba's correction for a charge's images. A level (q/q′) is the Fermi level at which those charges tie. Levels are counted from the same method's conduction edge in the perfect cell, with its atoms at rest, so a negative one is in the gap and a positive one in the band. That edge is at Γ, from a 2×2×2 mesh. Electrons that spread over more than a quarter of the atoms are the band's, and give no value. Atoms' shares and charges, lengths and harmonic wavenumbers are r²SCAN's. A free energy adds the ideal gas and three modes for each atom that comes or goes, and no other change in the film's vibrations or edges. To see whether the glass itself had relaxed, each full shell's form was undone, with any missing O put back in the best of up to 25 holes. A form one hop away wasn't, and may include such a gain. It's the end of one of the lowest few hops, and others may end lower. In, Ga and Zn count as bonded to O within 2.65, 2.35 and 2.5 Å, and to H within 2.45, 2.2 and 2.25. A bond to O is broken or made if it passes that by 0.15 Å on both sides. Coordinates are in Å from the O, the vacant site, the H or the middle of two H.", "film's_making": "The film is modelled by 7 cubic, periodic and stoichiometric cells of 161 atoms, with no surface and no hydrogen of their own. A learned potential cooled each from a melt, at 10 K/ps from 1,900 to 700 K, at no pressure. 1 more of this film's cells was dropped for beginning to crystallise. r²SCAN relaxed the cells to zero pressure, though a cube keeps a shear stress of about 1 GPa, and aged them: it put a vacancy (neutral, and +2) or a proton at each O, or a hydride beside each metal atom, relaxed, undid that and relaxed again, and kept any form that was over 0.04 eV lower with no O–O or metal–metal bond. A wider search can still find lower ones. A sputtered or ALD film isn't made so, and its structure may differ.", "known_errors": "At 34 sites r²SCAN's search was repeated with twice the effort and another seed. Of their 60 forms, 49 kept their energy within 0.05 eV. Seven came out lower, by up to 0.4 eV (about 30% of r²SCAN's gap), and four higher, by up to 0.75. Forms in five compositions were relaxed again in cells eight times as large, in r²SCAN at the lower cutoff and with no new search. Some bare vacancies then gave their electrons to the band, and fell by 0.4 to 1.5 eV (30% of r²SCAN's gap or more), so the small cell can hold forms that a film wouldn't. They were all three neutral ones whose filled level lay within 0.3 eV of the conduction edge, three of 13 from there to 0.7, and seven of nine at +1 within 0.6, but none of 13 deeper forms. With electrons kept at the defect, 39 levels moved by 0.05 eV (root mean square; 4% of that gap), and 81 formation energies by 0.06, but 20 others, in which more than five atoms move over 0.5 Å, by 0.18 (15%). At the same structures, 16 r²SCAN levels differed in VASP by 0.04 eV, and 40 formation energies by 0.07 (root mean squares; 3 and 5% of the gap). From each method's conduction edge, 29 levels lay on average 0.57 eV higher in r²SCAN than in the RPA with G₀W₀'s edge, and 0.40 higher in HSE06 (19 and 14% of G₀W₀'s gap). DD-PBE0's and HISS's differed from the RPA's by 2 and 5% of it (root mean squares), though their gaps are 17% wider. Those tests were made before the hydroxyl was searched at −1. With about twice the starts its energy stayed within 0.05 eV at 17 of 24 sites, fell at six, by up to 0.3 eV (about 25% of r²SCAN's gap), and rose at one, by 0.4. A site then also starts from the whole cell's other minima, which lowered about one in eight, by a median of 0.3 eV and up to 1.2. Others may be missed by as much. In cells eight times as large, 20 forms with two electrons trapped beside one H were relaxed again too. Five of the nine whose filled level lay over r²SCAN's conduction edge or within 0.3 eV of it gave them to the band, but none of 11 deeper ones. With their electrons kept, their levels moved by 0.05 eV (root mean square; 3% of r²SCAN's gap). With the hydroxyl, 13 r²SCAN levels differed in VASP by 0.02 eV (2% of the gap), and 11 lay on average 0.57 eV over the RPA's, HSE06's 0.36 over, DD-PBE0's 0.04 under and HISS's 0.06 over (19, 12, 1 and 2% of G₀W₀'s gap). The correction for images puts its whole charge at the H, which by a model of two point charges lowers its level by about 0.02 eV.", "lab_check": "We found no measured thermodynamic level or formation energy of this defect in an amorphous film, so those and their trends with composition are unchecked. r²SCAN and HSE06 make H a shallow donor in crystalline ZnO, In₂O₃ and β-Ga₂O₃, as H or muonium is observed to be, while DD-PBE0 and HISS put its (+1/−1) level 0.3 eV under β-Ga₂O₃'s conduction edge. In dense amorphous InGaZnO₄ each method makes the lowest H⁺ stabler than the lowest H⁻ up to the conduction edge, in all eight cells, and in HSE06 no neutral atom was stable at any of 58 sites, as measured carriers and muons imply. A hydroxyl beside two trapped electrons, which was searched after that check, is stabler than the cell's lowest H⁺ at the edge in one of them in DD-PBE0 and HISS, and in none in r²SCAN or HSE06. With no bar set, H⁻'s filled level there (at the 50 or so sites where it stood out from the valence band) was on average 27% shallower in HSE06 than a measured state that grows with H but may be OH's, and 3 to 6% deeper in HISS and DD-PBE0. Five of hydrogen's harmonic wavenumbers in crystalline ZnO and In₂O₃ were 5.3% from measured ones in r²SCAN (root mean square, with the stretches' anharmonicity taken out), which just misses our bar of 5%. HSE06's gap of amorphous InGaZnO₄ is 21% under measured ones, and DD-PBE0's and HISS's are 8 to 9% over.", "cell": {"atoms": "In28 Ga14 Zn28 O91", "side_Å": 12.69, "film's_density_g/cm³": 6.03}, "site": "cell 7, site 71, an O that was chosen at random, apart from its cell's others", "cell's_gap_eV": {"r²SCAN": 1.11, "HSE06": 2.23, "DD-PBE0": 3.07, "HISS": 3.14, "HSE06, relaxed": 2.27}, "calculated_static_permittivity_in_the_correction": 13.2, "charges": [{"charge": "+1", "starting_structures": "50, of which 10 went to another place or bonding", "hydrogen_is": "a hydroxyl", "hydrogen": [{"nearest_O_Å": 1.0, "next_O_Å": 1.67, "between_those_O_Å": 2.66, "nearest_O's_metals": "Ga at 2.00 Å (5 O), In at 2.13 Å (5 O), In at 2.47 Å (5 O)", "Bader_charge_e": 0.63}], "from_the_chosen_site_Å": 2.4, "film's_change": {"furthest_move": "Zn by 1.14 Å", "move_over_0.5_Å": "2 Zn, 2 In and 3 O", "bonds_broken": "2 In–O and 2 Zn–O", "bonds_made": "3 In–O and 2 Zn–O"}, "atoms_within_3.5_Å_xyz": "H 0.00 0.00 0.00; O -0.62 0.11 0.78; O 0.94 0.01 -1.38; Zn 0.24 -1.81 -1.69; Ga -0.27 -1.26 2.19; Zn -0.34 1.42 -2.09; O 1.40 -0.33 2.21; O 0.76 -2.57 -0.04; In 0.92 1.64 1.97; In -2.02 1.71 0.65; O -2.19 1.18 -1.46; O -0.01 2.82 -0.82; O -1.54 -2.48 1.53; Zn -2.54 -0.58 -2.04; Ga 2.55 -2.35 0.02", "H's_wavenumbers_cm⁻¹": [3015, 1128, 953], "formation_energy_eV": {"r²SCAN": -1.31, "HSE06": -1.31, "DD-PBE0": -0.98, "HISS": -1.21, "HSE06, relaxed": -1.28}, "of_which_the_images'_correction_in_r²SCAN_eV": 0.07}, {"charge": "0", "searched_without": "any start from the hydroxyl beside trapped electrons, which with one electron may be a form too, and the lowest", "starting_structures": "2, of which 2 gave electrons to the conduction band", "no_form": "r²SCAN found none here, and the hybrids weren't tried."}, {"charge": "−1", "searched_as": "H⁻ on metal", "starting_structures": "45, of which 2 went to another place or bonding and 14 gave electrons to the conduction band", "hydrogen_is": "H on metal", "hydrogen": [{"nearest_O_Å": 2.476, "its_metals": "In at 1.83 Å (4 O), In at 2.03 Å (5 O)", "Bader_charge_e": -0.43}], "from_the_chosen_site_Å": 3.09, "film's_change": {"furthest_move": "O by 1.17 Å", "move_over_0.5_Å": "1 O, 1 In and 1 Zn", "bonds_broken": "1 In–O", "bonds_made": "2 In–O and 1 Zn–O"}, "atoms_within_3.5_Å_xyz": "H 0.00 0.00 0.00; In 0.92 -0.16 1.58; In -1.97 -0.30 0.42; Zn -0.19 -0.44 -2.37; O 0.44 1.30 -2.06; O -1.05 0.64 2.19; O 1.17 -1.77 -1.65; Zn 2.12 1.23 -1.22; O -1.32 -2.38 0.43; O -2.05 -0.61 -1.75; O 2.72 0.39 0.45; O 1.22 -2.19 1.77; O -2.65 1.69 -0.34; In -1.03 2.61 -1.55; O -0.23 3.22 0.29; Zn -0.18 -3.05 -1.13", "H's_wavenumbers_cm⁻¹": [1427, 1044, 618], "highest_filled_Kohn–Sham_level_with_over_8%_on_H,_where_near_or_over_the_valence_edge_eV": {"r²SCAN": -1.03, "HSE06": -1.84, "DD-PBE0": -2.66, "HISS": -2.68, "HSE06, relaxed": -1.84}, "formation_energy_eV": {"r²SCAN": 1.41, "HSE06": 1.25, "DD-PBE0": 0.88, "HISS": 0.87, "HSE06, relaxed": 1.21}, "of_which_the_images'_correction_in_r²SCAN_eV": 0.11, "to_add_for_a_free_energy_eV": {"for its H, against 0.05 bar of H₂": {"100 °C": 0.31}}}, {"charge": "−1", "searched_as": "a hydroxyl beside two trapped electrons", "starting_structures": "98, of which 6 went to another place or bonding, 62 gave electrons to the conduction band and 3 trapped their charge elsewhere in the film", "hydrogen_is": "a hydroxyl", "hydrogen": [{"nearest_O_Å": 0.97, "next_O_Å": 2.47, "between_those_O_Å": 3.04, "nearest_O's_metals": "In at 2.12 Å (6 O), In at 2.17 Å (5 O)", "Bader_charge_e": 0.58}], "trapped_electrons": {"of_the_highest_filled_level": "In with 3 O has 32% (and gains 0.90 e)"}, "from_the_chosen_site_Å": 3.48, "film's_change": {"furthest_move": "In by 1.29 Å", "move_over_0.5_Å": "1 In", "bonds_broken": "2 In–O"}, "atoms_within_3.5_Å_xyz": "H 0.00 0.00 0.00; O -0.15 -0.14 0.95; O 2.10 -0.88 -0.95; In -2.12 -0.91 1.13; In 0.74 1.57 1.92; O -0.99 -0.39 -2.36; O 0.18 2.77 0.32; O -1.56 -2.29 -0.54; Zn 2.26 -1.29 1.10; In 0.70 -2.47 -1.40; O 2.50 0.59 1.74; Zn -1.12 1.46 -2.53; O 0.89 2.01 -2.37; O -3.38 0.24 -0.02", "H's_wavenumbers_cm⁻¹": [3682, 920, 604], "trapped_electrons'_Kohn–Sham_level_eV": {"r²SCAN": 0.11, "HSE06": -0.33, "DD-PBE0": -1.05, "HISS": -0.69, "HSE06, relaxed": -0.53}, "formation_energy_eV": {"r²SCAN": 0.66, "HSE06": 0.52, "DD-PBE0": 0.19, "HISS": 0.38, "HSE06, relaxed": 0.46}, "of_which_the_images'_correction_in_r²SCAN_eV": 0.1, "to_add_for_a_free_energy_eV": {"for its H, against 0.05 bar of H₂": {"100 °C": 0.44}}, "relaxed_at_+1,_in_r²SCAN_at_the_lower_cutoff": {"over_the_form_given_at_+1_eV": 0.73, "film's_furthest_atom_from_its_first_place_Å": 0.34}}], "level_(+1/−1)_from_the_conduction_edge_eV": {"r²SCAN": 0.98, "HSE06": 0.91, "DD-PBE0": 0.59, "HISS": 0.79, "HSE06, relaxed": 0.87}, "that_level_with_each_form_at_−1_eV": {"searched as H⁻ on metal": {"r²SCAN": 1.36, "HSE06": 1.28, "DD-PBE0": 0.93, "HISS": 1.04, "HSE06, relaxed": 1.25}, "searched as a hydroxyl beside two trapped electrons": {"r²SCAN": 0.98, "HSE06": 0.91, "DD-PBE0": 0.59, "HISS": 0.79, "HSE06, relaxed": 0.87}}, "stable_charge_at_the_conduction_edge,_before_any_hop": {"r²SCAN": "+1", "HSE06": "+1", "DD-PBE0": "+1", "HISS": "+1", "HSE06, relaxed": "+1"}, "those_methods_agree_on_it": true, "repeats": [{"method": "Exact exchange with RPA correlation in our DFT code, on r²SCAN's orbitals, with a screening cutoff of 200 eV and at the same k-point and structures. The program warns of so coarse a mesh, but in one InGaZnO₄ cell a 2×2×2 one moved a level and two barriers by under 0.01 eV (about 1% of a barrier). The gap and the edge are G₀W₀'s, on r²SCAN, with a 2×2×2 mesh and a screening cutoff of 100 eV, and the images' correction is r²SCAN's.", "cell's_gap_eV": 2.65, "level_(+1/−1)_with_the_first_form_at_−1,_from_the_conduction_edge_eV": 0.85}], "notes": ["At charge +1, the film doesn't go back once the defect is undone, but in r²SCAN stays 0.15 eV over where it began.", "In the second form at −1, in r²SCAN, the highest filled level lies over the conduction edge or within 0.3 eV of it, so in a larger cell the band may take its electrons."], "note_on_the_runs": "A run of rough relaxations has up to four, with the time of all and the steps of the longest.", "run_times": ["rough r²SCAN relaxations of a search, in our DFT code, 30 runs (161 to 162 atoms): 43 to 513 s each on 8 vCPUs (AMD EPYC, Intel Xeon).", "relaxations with a learned potential, and not DFT, 2 runs (162 atoms): 7 to 8 s each on one shared H100.", "r²SCAN relaxation and single point, in our DFT code, 5 runs (161 to 162 atoms): 153 to 457 s each on 8 vCPUs (AMD EPYC, Intel Xeon).", "single points in HSE06, DD-PBE0, HISS, with the search for lower states, in our DFT code, 3 runs (161 to 162 atoms): 36 to 41 s each on one H200.", "HSE06 relaxation and single point, in our DFT code, 3 runs (161 to 162 atoms): 20 to 21 s each on one H200.", "r²SCAN force constants by finite differences, in our DFT code, 3 runs (162 atoms): 156 to 345 s each on 8 vCPUs (AMD EPYC).", "the molecule H₂ in each method, in our DFT code (2 atoms): 104 s on one H200.", "rough r²SCAN relaxations of a search, in our DFT code, 27 runs (161 to 162 atoms): 180 to 2,873 s each on 4 vCPUs (AMD EPYC, Intel Xeon).", "single points in HSE06, DD-PBE0, HISS, with the search for lower states, in our DFT code (162 atoms): 45 s on one H100.", "HSE06 relaxation and single point, in our DFT code (162 atoms): 23 s on one H100.", "single point with r²SCAN, then GW, in our DFT code (161 atoms): 41 s on one H200.", "single point with r²SCAN, then the RPA, in our DFT code, 2 runs (162 atoms): 78 to 79 s each on one H200.", "rough r²SCAN relaxations of a search, in our DFT code (161 atoms): 15 s on one H100.", "r²SCAN relaxation and single point, in our DFT code (161 atoms): 20 s on one H200.", "single points in r²SCAN, HSE06, DD-PBE0, HISS, with the search for lower states, in our DFT code (161 atoms): 128 s on one H200.", "single points in HSE06, with the search for lower states, in our DFT code (161 atoms): 36 s on one H200."]}